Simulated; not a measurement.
{"formula": "Pb3O4", "space_group": "Pbam", "property": "Seebeck coefficient against doping and temperature", "of": {"carriers": "holes"}, "method": {"name": "Boltzmann equation at a constant relaxation time, on HSE06's bands with spin–orbit coupling, as our own script fitted them to its levels and r²SCAN's", "program": "The DFT code and BoltzTraP2 26.3.1", "known_error": "In our only tests with gaps over 1 eV in r²SCAN, on three oxides and TiCoSb, whose gaps reach 2.2 eV, it fell short of all 14 measured coefficients, typically by a third. Our checks add no k-points between the lines that a note describes, so a value can occasionally be off by several times what they show, above all where many bands cross near an edge, as in a supercell."}, "notes": ["Each mass is that of one parabolic band with as many holes and the same conductivity or Seebeck coefficient.", "The values without an axis are for grains of all orientations side by side.", "While one sign of carrier conducts, the coefficient depends on how the relaxation time changes with energy, and not on its length. The second set of values has scattering in proportion to the density of states, which in doped crystals missed measurements by more, nearly always falling short, and sometimes had the wrong sign.", "Doping only moves the Fermi level in the static crystal's bands, which is crude at 10²¹ per cm³. Phonon drag and polarons are left out, and whether the crystal can be so doped or so heated isn't calculated.", "The remaining notes are on the crystal's structure and ground state.", "The gap in r²SCAN is typically 20 to 30% too narrow, by our tests."], "caution": "The crystal's structure or ground state is in some doubt; see the notes after the results.", "values": {"net_doping_per_cm3": [1e+18, 1e+19, 1e+20, 1e+21], "seebeck_coefficient_microvolt_per_K": {"300 K": [412, 220, 73, 32], "600 K": [504, 308, 133, 60], "900 K": [564, 367, 185, 86]}, "seebeck_coefficient_with_scattering_by_density_of_states_microvolt_per_K": {"300 K": [365, 177, 43, -43], "600 K": [451, 256, 86, -44], "900 K": [501, 304, 120, -27]}, "seebeck_coefficient_by_axis_microvolt_per_K": {"a": {"300 K": [412, 220, 73, 32], "600 K": [503, 308, 133, 62], "900 K": [565, 368, 186, 91]}, "b": {"300 K": [414, 222, 76, 31], "600 K": [508, 312, 138, 59], "900 K": [569, 372, 190, 86]}, "c": {"300 K": [411, 220, 71, 31], "600 K": [501, 306, 130, 58], "900 K": [560, 364, 181, 80]}}, "conductivity_over_relaxation_time_1e18_per_ohm_m_s": {"300 K": [0.053, 0.53, 4.9, 29], "600 K": [0.05, 0.49, 4.6, 28], "900 K": [0.045, 0.45, 4.2, 26]}, "conductivity_over_relaxation_time_by_axis_1e18_per_ohm_m_s": {"a": {"300 K": [0.067, 0.67, 6.1, 38], "600 K": [0.063, 0.62, 5.8, 36], "900 K": [0.057, 0.57, 5.3, 33]}, "b": {"300 K": [0.035, 0.34, 3.3, 20], "600 K": [0.033, 0.33, 3.2, 20], "900 K": [0.031, 0.31, 2.9, 19]}, "c": {"300 K": [0.057, 0.57, 5.2, 29], "600 K": [0.053, 0.53, 4.9, 28], "900 K": [0.048, 0.47, 4.4, 26]}}, "undoped_seebeck_coefficient_microvolt_per_K": {"900 K": -8}, "undoped_seebeck_coefficient_with_scattering_by_density_of_states_microvolt_per_K": {"900 K": 358}, "undoped_seebeck_coefficient_by_axis_microvolt_per_K": {"a": {"900 K": 235}, "b": {"900 K": -233}, "c": {"900 K": -68}}, "undoped_conductivity_over_relaxation_time_1e18_per_ohm_m_s": {"900 K": 5.8e-05}, "undoped_conductivity_over_relaxation_time_by_axis_1e18_per_ohm_m_s": {"a": {"900 K": 6.1e-05}, "b": {"900 K": 4.9e-05}, "c": {"900 K": 6.4e-05}}, "undoped_carriers_of_each_sign_per_cm3": {"900 K": 650000000000000.0}, "fermi_level_below_the_valence_band_top_eV": {"300 K": [-0.06, 0.01, 0.14, 0.47], "600 K": [-0.17, -0.05, 0.12, 0.45], "900 K": [-0.31, -0.13, 0.08, 0.41]}, "conductivity_mass_in_electron_masses": {"300 K": [0.53, 0.54, 0.58, 0.97], "600 K": [0.57, 0.57, 0.61, 1.0], "900 K": [0.62, 0.63, 0.67, 1.1]}, "seebeck_mass_in_electron_masses": {"300 K": [0.53, 0.53, 0.54, 1.1], "600 K": [0.54, 0.54, 0.56, 1.0], "900 K": [0.58, 0.58, 0.61, 1.0]}, "highest_power_factor_over_relaxation_time_1e10_W_per_m_K2_s": {"300 K": 3.0, "600 K": 10, "900 K": 19}, "doping_at_that_power_factor_per_cm3": {"300 K": 3e+19, "600 K": 1e+21, "900 K": 1e+21}, "seebeck_coefficient_at_that_power_factor_microvolt_per_K": {"300 K": 136, "600 K": 60, "900 K": 86}, "with_a_coefficient_of_at_least_100_microvolt_per_K": {"highest_power_factor_over_relaxation_time_1e10_W_per_m_K2_s": {"600 K": 8.2, "900 K": 17}, "doping_at_that_power_factor_per_cm3": {"600 K": 1e+20, "900 K": 5e+20}, "seebeck_coefficient_at_that_power_factor_microvolt_per_K": {"600 K": 136, "900 K": 101}}, "gap_of_these_bands_eV": 1.82}, "structure": {"cell": {"a": 6.951, "b": 9.947, "c": 3.449}, "sites": [["Pb", "2a", 0, 0, 0], ["Pb", "4h", 0.0069, 0.3099, 0.5], ["O", "4g", 0.1494, 0.1907, 0], ["O", "4h", 0.1561, 0.9078, 0.5]], "relaxed_in": "r²SCAN", "starting_structure": "a calculated one from the Materials Project"}, "ground_state": {"method": "r²SCAN", "program": "dft", "energy_above_hull_meV_per_atom": 35, "magnetic_order": "none"}, "notes_on_the_results": {"notes": ["The bands are r²SCAN's, corrected by a fit to HSE06's own levels at 39 k-points. Near the edges the fit misses a point that is left out of it by about 2 meV, on average.", "The bands have a gap of 1.82 eV, against a gap of 1.30 eV in r²SCAN with spin–orbit coupling.", "Within 0.3 eV of their top, the valence bands have maxima at the zone-boundary point k = (0, 0, 0.5) (one valley). Here k is in the reciprocal axes of the conventional cell. Valleys with a barrier of under 15 meV between them count as one. Where two bands cross, the interpolation can make the crossing look like a valley.", "The sums count the calculated bands' states within 1.2 eV of the band edges, with BoltzTraP2's limit on the Fermi function's argument (fd._FD_XMAX) set to 60. For the second set, our script finds the mean squared velocity at each energy in bins of 0.005 meV, on up to eight randomly shifted k-meshes.", "BoltzTraP2 interpolated the bands from 424 k-points that symmetry leaves distinct, and misses further points near the edges by about 1 meV. The crystal's lattice planes lie up to 9.9 Å apart, so each k-point near a band edge was put on a line of 12 across the zone, at right angles to those planes. As a check, the sums were repeated with lines of half as many, and with a Fourier series that is smoother from one line to the next, each time with other random shifts. That changes the given tables of Seebeck coefficients and conductivities by 4% or less, with a coefficient's size taken as at least 86 μV/K and at most 500.", "The undoped values hang on the gap, and the coefficient above all on the assumption that electrons and holes have the same relaxation time. At 900 K the two sets disagree even in its sign, so the bands alone don't settle it. At 900 K they hold only for a perfect crystal, since a real one's defects can outnumber so few carriers. At 300 and 600 K so few carriers cross the gap that they aren't given.", "The highest power factor is sought among the dopings of 10¹⁷ to 10²¹ per cm³ that give the coefficient the carriers' own sign, and leave the Fermi level within 0.5 eV of the gap. At 600 and 900 K it is still rising at one of those limits. At 600 and 900 K its coefficient is under 100 μV/K in size, so the carriers' own conduction of heat would leave a poor thermoelectric.", "The remaining notes are on the crystal's structure and ground state.", "The crystal lies 35 meV per atom above another structure of this formula, a measured one (COD 9012124) in space group P4_2/mbc."]}, "run_times": {"this_property": ["r²SCAN+SOC single point with band energies, 9 runs (14 atoms, 40 k-points): from 9 s (bands at 9 k-points) to 76 s (bands at 83 k-points) on 16 vCPUs, summing to 5.3 min.", "Gaussian-process model of a hybrid's correction to the bands, 3 runs: 1 s each on 4 vCPUs (AMD EPYC), summing to 3 s.", "HSE06+SOC single point with band energies, 2 runs (14 atoms, 20 k-points, light settings): 2.3 min (bands at 12 k-points) and 2.4 min (bands at 18 k-points) on 16 vCPUs (AMD EPYC).", "BoltzTraP2, band interpolation and Boltzmann transport, 3 runs (14 atoms, 6 bands): from 10 s (424 irreducible k-points) to 14 s (310 irreducible k-points) on 4 vCPUs (AMD EPYC), summing to 35 s.", "BoltzTraP2, band interpolation and search for valleys (14 atoms, 6 bands, 181 irreducible k-points): 4 s on 4 vCPUs (AMD EPYC).", "Together these used 2.7 vCPU-hours."]}}